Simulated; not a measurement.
{"formula": "C7H9AuN4S2", "space_group": "P-1", "property": "Mössbauer parameters", "of": {"nucleus": "197Au"}, "method": {"name": "r²SCAN+rVV10", "program": "dft", "known_error": "Those of linear gold(I) were 11 to 38% too small, and those of square-planar gold(III) up to 1.9 mm/s off, most of all where the measured one is near zero."}, "notes": ["Spin–orbit coupling is left out, which can move the gradients at and beside Au. In our tests it moved some heavy elements' by next to nothing, and Bi's in Bi₂Se₃ by over half.", "The remaining notes are on the crystal's structure and ground state.", "In a crystal of molecules, the gap in r²SCAN+rVV10 was typically 35 to 45% narrower than by G₀W₀ in our tests.", "With spin–orbit coupling a gap in r²SCAN+rVV10 is usually too narrow, so it needn't be nearer the real one than the gap without."], "values": {"sites": {"Au1": {"isomer_shift_mm_per_s": null, "quadrupole_splitting_mm_per_s": -5.29, "Vzz_1e21_V_per_m2": -45.9, "asymmetry": 0.74, "Vzz_axis": "towards a neighbouring S"}, "Au2": {"isomer_shift_mm_per_s": null, "quadrupole_splitting_mm_per_s": -4.8, "Vzz_1e21_V_per_m2": -43.2, "asymmetry": 0.55, "Vzz_axis": "towards a neighbouring S"}}}, "structure": {"cell": {"a": 6.115, "b": 8.101, "c": 11.398, "alpha": 77.13, "beta": 82.03, "gamma": 88.93}, "sites": [["Au", "1a", 0, 0, 0], ["Au", "1d", 0.5, 0, 0], ["C", "2i", 0.039, 0.3569, 0.839], ["C", "2i", 0.0601, 0.8035, 0.4728], ["C", "2i", 0.1722, 0.279, 0.3264], ["C", "2i", 0.3253, 0.3189, 0.4822], ["C", "2i", 0.3725, 0.9983, 0.7483], ["C", "2i", 0.4574, 0.4092, 0.156], ["C", "2i", 0.4675, 0.3794, 0.3792], ["N", "2i", 0.0724, 0.4111, 0.734], ["N", "2i", 0.1425, 0.2572, 0.4469], ["N", "2i", 0.2349, 0.9285, 0.7155], ["N", "2i", 0.3683, 0.3533, 0.2836], ["H", "2i", 0.0183, 0.8954, 0.394], ["H", "2i", 0.0551, 0.2413, 0.2745], ["H", "2i", 0.1658, 0.86, 0.5229], ["H", "2i", 0.1421, 0.6969, 0.4422], ["H", "2i", 0.3346, 0.3136, 0.5765], ["H", "2i", 0.4604, 0.5475, 0.1316], ["H", "2i", 0.37, 0.5637, 0.6362], ["H", "2i", 0.3761, 0.6387, 0.8591], ["H", "2i", 0.3521, 0.3601, 0.1017], ["S", "2i", 0.0121, 0.7119, 0.0112], ["S", "2i", 0.4257, 0.904, 0.2094]], "relaxed_in": "r²SCAN+rVV10", "starting_structure": "a measured one from the Crystallography Open Database"}, "ground_state": {"method": "r²SCAN+rVV10", "program": "dft", "energy_above_hull_meV_per_atom": 226, "magnetic_order": "none"}, "notes_on_the_results": {"notes": ["The parameters are for atoms at rest. Velocities are for the γ ray of 77.3 keV. The splitting has the sign of eQVzz, for the ground level's tabulated quadrupole moment Q of +547 mb (Stone, IAEA, INDC(NDS)-0833, 2021). A site's number counts its element's sites in the structure's order.", "At Au1 the isomer shift comes out as +1.77 mm/s.", "At Au2 the isomer shift comes out as +1.47 mm/s.", "By Löwdin's projections in the DFT code, Au1's d orbitals hold 9.69 electrons, and dxy + dx²−y² − (dxz + dyz)/2 − dz² is +0.24, with z along the axis of Vzz; Au2's d orbitals hold 9.70 electrons, and dxy + dx²−y² − (dxz + dyz)/2 − dz² is +0.23, with z along the axis of Vzz. These counts move charge from anions to cations, so they compare only between sites with like neighbours, and to about 0.03 electron. A positive imbalance makes Vzz more positive, but uneven p orbitals, which aren't counted, often outweigh it.", "The isomer shift is against a source in Pt, from the density at the nucleus by a straight line that is fitted to the measured shifts of 12 sites. It misses those by nearly a fifth of their range, so the shift isn't given as a value."]}, "run_times": {"this_property": ["r²SCAN+rVV10 single point with electric field gradients (46 atoms, 72 k-points): 77 s on 4 vCPUs (Intel Xeon).", "r²SCAN+rVV10 single point (46 atoms, 72 k-points): 54 s on 16 vCPUs (Intel Xeon).", "Together these used 20 vCPU-minutes."]}}